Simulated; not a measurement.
{"formula": "CuNi(CN)4", "space_group": "Cmcm", "property": "infrared spectrum", "method": {"name": "r²SCAN+rVV10, from the harmonic vibrations at Γ and the Born charges, with those charges from Berry phases, and with the electronic permittivity in HSE06", "program": "dft", "known_error": "In our tests of r²SCAN on 200 measured infrared and Raman lines of 41 crystals, half of the frequencies were within 1.6% and nine in ten within 7%, soft ones worst, but no intensity was compared with a measurement; none of those tests was on a magnet."}, "notes": ["In our tests HSE06's electronic permittivity was 5% below the measured one in MnO, and 7 to 25% below PBEsol+U's in four oxides.", "By symmetry, the optical modes are 10Ag + 10B1g + 2B2g + 8B3g, seen in Raman spectra alone; 7B1u + 9B2u + 9B3u, seen in infrared spectra alone; and 2Au, seen in neither.", "Only a few kinds of bond are examined in naming a mode's motion, so it may also stretch others.", "The magnetic order has less symmetry than the atoms, and the modes are averaged over its domains, so any splitting that it causes is left out.", "The lines are at their harmonic, transverse frequencies. Stability away from Γ wasn't calculated. Intensities are areas, averaged over directions and for a mole of the formula as it's written. A relative one has the largest as 100, and is null where symmetry forbids the line. Brackets give the direction of the field that is absorbed. Only the main shares of the kinetic energy are given.", "The remaining notes are on the crystal's structure and ground state.", "Without a U, the gap in r²SCAN+rVV10 of a compound with moments on an open d shell can be several times too narrow.", "r²SCAN+rVV10 can choose the wrong magnetic order, or give one to a crystal that really has none."], "caution": "Some of these results are doubtful; see the notes after them.", "structure": {"cell": {"a": 9.813, "b": 9.863, "c": 5.981}, "sites": [["Cu", "4c", 0, 0.1126, 0.25], ["Ni", "4c", 0, 0.612, 0.25], ["C", "4c", 0, 0.4266, 0.25], ["C", "4c", 0, 0.7977, 0.25], ["C", "8g", 0.1867, 0.6124, 0.25], ["N", "4c", 0, 0.3091, 0.25], ["N", "4c", 0, 0.9154, 0.25], ["N", "8g", 0.1954, 0.1127, 0.25]], "relaxed_in": "r²SCAN+rVV10", "starting_structure": "a calculated one from the Materials Cloud three-dimensional crystals database, as copied in the data set Massive Atomic Diversity"}, "values": {"infrared_active_lines": 25, "strongest_line_cm-1": 2202, "its_intensity_km_per_mol": 871, "total_intensity_km_per_mol": 2175, "highest_polar_longitudinal_frequency_cm-1": 2264, "lines": [{"frequency_cm-1": 28, "symmetry": "Ag", "relative_intensity": null, "raman_active": true, "kinetic_energy": "Cu 28%, Ni 27%, N 24%"}, {"frequency_cm-1": 30, "symmetry": "B1g", "relative_intensity": null, "raman_active": true, "kinetic_energy": "Cu 28%, Ni 26%, N 24%"}, {"frequency_cm-1": 52, "symmetry": "B3g", "relative_intensity": null, "raman_active": true, "kinetic_energy": "Ni 63%, Cu 17%"}, {"frequency_cm-1": 63, "symmetry": "B1u (∥ c)", "relative_intensity": 1, "raman_active": false, "kinetic_energy": "Ni 46%, Cu 27%, N 19%"}, {"frequency_cm-1": 70, "symmetry": "B1g", "relative_intensity": null, "raman_active": true, "kinetic_energy": "N 70%, C 30%", "motion": "shifts CN groups"}, {"frequency_cm-1": 72, "symmetry": "B3g", "relative_intensity": null, "raman_active": true, "kinetic_energy": "Cu 55%, N 29%"}, {"frequency_cm-1": 74, "symmetry": "B3u (∥ a)", "relative_intensity": 0, "raman_active": false, "kinetic_energy": "N 70%, C 30%", "motion": "shifts CN groups"}, {"frequency_cm-1": 90, "symmetry": "B2g", "relative_intensity": null, "raman_active": true, "kinetic_energy": "N 72%, C 28%", "motion": "shifts CN groups"}, {"frequency_cm-1": 96, "symmetry": "B1u (∥ c)", "relative_intensity": 3, "raman_active": false, "kinetic_energy": "N 75%", "motion": "shifts CN groups"}, {"frequency_cm-1": 103, "symmetry": "Au", "relative_intensity": null, "raman_active": false, "kinetic_energy": "N 72%, C 28%", "motion": "shifts CN groups"}, {"frequency_cm-1": 103, "symmetry": "B3g", "relative_intensity": null, "raman_active": true, "kinetic_energy": "N 78%, C 21%", "motion": "shifts CN groups"}, {"frequency_cm-1": 130, "symmetry": "B3g", "relative_intensity": null, "raman_active": true, "kinetic_energy": "N 68%", "motion": "shifts CN groups"}, {"frequency_cm-1": 132, "symmetry": "B1u (∥ c)", "relative_intensity": 0, "raman_active": false, "kinetic_energy": "N 79%, C 17%", "motion": "shifts CN groups"}, {"frequency_cm-1": 214, "symmetry": "B1u (∥ c)", "relative_intensity": 12, "raman_active": false, "kinetic_energy": "N 52%, Cu 33%"}, {"frequency_cm-1": 266, "symmetry": "B3g", "relative_intensity": null, "raman_active": true, "kinetic_energy": "N 67%, Cu 23%", "motion": "shifts CN groups"}, {"frequency_cm-1": 271, "symmetry": "Ag", "relative_intensity": null, "raman_active": true, "kinetic_energy": "Cu 63%, Ni 22%"}, {"frequency_cm-1": 271, "symmetry": "B2u (∥ b)", "relative_intensity": 7, "raman_active": false, "kinetic_energy": "Cu 63%, Ni 19%"}, {"frequency_cm-1": 277, "symmetry": "B1g", "relative_intensity": null, "raman_active": true, "kinetic_energy": "N 47%, Cu 34%, C 18%", "motion": "shifts CN groups"}, {"frequency_cm-1": 281, "symmetry": "B3u (∥ a)", "relative_intensity": 3, "raman_active": false, "kinetic_energy": "N 42%, Cu 39%, C 18%", "motion": "shifts CN groups"}, {"frequency_cm-1": 288, "symmetry": "B2u (∥ b)", "relative_intensity": 0, "raman_active": false, "kinetic_energy": "N 73%, Ni 21%", "motion": "shifts CN groups"}, {"frequency_cm-1": 290, "symmetry": "Ag", "relative_intensity": null, "raman_active": true, "kinetic_energy": "N 75%, Ni 19%", "motion": "shifts CN groups"}, {"frequency_cm-1": 291, "symmetry": "B3u (∥ a)", "relative_intensity": 2, "raman_active": false, "kinetic_energy": "Ni 41%, N 35%, Cu 21%"}, {"frequency_cm-1": 292, "symmetry": "B1g", "relative_intensity": null, "raman_active": true, "kinetic_energy": "Ni 41%, N 30%, Cu 25%"}, {"frequency_cm-1": 301, "symmetry": "B1u (∥ c)", "relative_intensity": 0, "raman_active": false, "kinetic_energy": "C 79%, N 21%", "motion": "turns CN groups"}, {"frequency_cm-1": 313, "symmetry": "B1g", "relative_intensity": null, "raman_active": true, "kinetic_energy": "N 79%, C 21%", "motion": "shifts CN groups"}, {"frequency_cm-1": 314, "symmetry": "B3u (∥ a)", "relative_intensity": 0, "raman_active": false, "kinetic_energy": "N 79%, C 21%", "motion": "shifts CN groups"}, {"frequency_cm-1": 325, "symmetry": "B2g", "relative_intensity": null, "raman_active": true, "kinetic_energy": "C 72%, N 28%", "motion": "turns CN groups"}, {"frequency_cm-1": 326, "symmetry": "Au", "relative_intensity": null, "raman_active": false, "kinetic_energy": "C 72%, N 28%", "motion": "turns CN groups"}, {"frequency_cm-1": 335, "symmetry": "B3g", "relative_intensity": null, "raman_active": true, "kinetic_energy": "C 75%, N 25%", "motion": "turns CN groups"}, {"frequency_cm-1": 341, "symmetry": "B1g", "relative_intensity": null, "raman_active": true, "kinetic_energy": "C 70%, N 30%", "motion": "turns CN groups"}, {"frequency_cm-1": 342, "symmetry": "B3u (∥ a)", "relative_intensity": 0, "raman_active": false, "kinetic_energy": "C 70%, N 30%", "motion": "turns CN groups"}, {"frequency_cm-1": 408, "symmetry": "B3g", "relative_intensity": null, "raman_active": true, "kinetic_energy": "C 87%", "motion": "turns CN groups"}, {"frequency_cm-1": 408, "symmetry": "B1u (∥ c)", "relative_intensity": 0, "raman_active": false, "kinetic_energy": "C 87%", "motion": "turns CN groups"}, {"frequency_cm-1": 458, "symmetry": "B1u (∥ c)", "relative_intensity": 0, "raman_active": false, "kinetic_energy": "C 68%, N 16%, Ni 15%", "motion": "turns CN groups"}, {"frequency_cm-1": 466, "symmetry": "B2u (∥ b)", "relative_intensity": 14, "raman_active": false, "kinetic_energy": "C 69%, N 25%", "motion": "turns CN groups"}, {"frequency_cm-1": 468, "symmetry": "B3g", "relative_intensity": null, "raman_active": true, "kinetic_energy": "C 74%", "motion": "turns CN groups"}, {"frequency_cm-1": 470, "symmetry": "Ag", "relative_intensity": null, "raman_active": true, "kinetic_energy": "C 69%, N 24%", "motion": "turns CN groups"}, {"frequency_cm-1": 475, "symmetry": "B1g", "relative_intensity": null, "raman_active": true, "kinetic_energy": "C 69%, N 23%", "motion": "turns CN groups"}, {"frequency_cm-1": 477, "symmetry": "B3u (∥ a)", "relative_intensity": 16, "raman_active": false, "kinetic_energy": "C 69%, N 22%", "motion": "turns CN groups"}, {"frequency_cm-1": 509, "symmetry": "Ag", "relative_intensity": null, "raman_active": true, "kinetic_energy": "N 56%, C 44%", "motion": "shifts CN groups"}, {"frequency_cm-1": 510, "symmetry": "B2u (∥ b)", "relative_intensity": 0, "raman_active": false, "kinetic_energy": "N 56%, C 44%", "motion": "shifts CN groups"}, {"frequency_cm-1": 514, "symmetry": "B1g", "relative_intensity": null, "raman_active": true, "kinetic_energy": "C 79%, N 21%", "motion": "turns CN groups"}, {"frequency_cm-1": 516, "symmetry": "B3u (∥ a)", "relative_intensity": 0, "raman_active": false, "kinetic_energy": "C 79%, N 21%", "motion": "turns CN groups"}, {"frequency_cm-1": 567, "symmetry": "Ag", "relative_intensity": null, "raman_active": true, "kinetic_energy": "N 55%, C 45%", "motion": "shifts CN groups"}, {"frequency_cm-1": 567, "symmetry": "B2u (∥ b)", "relative_intensity": 0, "raman_active": false, "kinetic_energy": "N 55%, C 45%", "motion": "shifts CN groups"}, {"frequency_cm-1": 588, "symmetry": "B2u (∥ b)", "relative_intensity": 0, "raman_active": false, "kinetic_energy": "C 36%, Ni 33%, N 28%", "motion": "stretches Ni–C"}, {"frequency_cm-1": 593, "symmetry": "Ag", "relative_intensity": null, "raman_active": true, "kinetic_energy": "C 36%, Ni 32%, N 29%", "motion": "stretches Ni–C"}, {"frequency_cm-1": 605, "symmetry": "B3u (∥ a)", "relative_intensity": 0, "raman_active": false, "kinetic_energy": "C 34%, N 31%, Ni 31%", "motion": "stretches Ni–C and Cu–N"}, {"frequency_cm-1": 605, "symmetry": "B1g", "relative_intensity": null, "raman_active": true, "kinetic_energy": "C 35%, Ni 30%, N 30%", "motion": "stretches Ni–C and Cu–N"}, {"frequency_cm-1": 2202, "symmetry": "B2u (∥ b)", "relative_intensity": 100, "raman_active": false, "kinetic_energy": "C 54%, N 46%", "motion": "stretches C–N"}, {"frequency_cm-1": 2203, "symmetry": "Ag", "relative_intensity": null, "raman_active": true, "kinetic_energy": "C 54%, N 46%", "motion": "stretches C–N"}, {"frequency_cm-1": 2222, "symmetry": "Ag", "relative_intensity": null, "raman_active": true, "kinetic_energy": "C 56%, N 44%", "motion": "stretches C–N"}, {"frequency_cm-1": 2222, "symmetry": "B2u (∥ b)", "relative_intensity": 1, "raman_active": false, "kinetic_energy": "C 56%, N 44%", "motion": "stretches C–N"}, {"frequency_cm-1": 2233, "symmetry": "B1g", "relative_intensity": null, "raman_active": true, "kinetic_energy": "C 54%, N 46%", "motion": "stretches C–N"}, {"frequency_cm-1": 2234, "symmetry": "B3u (∥ a)", "relative_intensity": 90, "raman_active": false, "kinetic_energy": "C 54%, N 46%", "motion": "stretches C–N"}, {"frequency_cm-1": 2264, "symmetry": "B2u (∥ b)", "relative_intensity": 0, "raman_active": false, "kinetic_energy": "C 55%, N 45%", "motion": "stretches C–N"}, {"frequency_cm-1": 2267, "symmetry": "Ag", "relative_intensity": null, "raman_active": true, "kinetic_energy": "C 55%, N 45%", "motion": "stretches C–N"}]}, "ground_state": {"method": "r²SCAN+rVV10", "program": "dft", "energy_above_hull_meV_per_atom": 406, "magnetic_order": "antiferromagnetic"}, "notes_on_the_results": {"notes": ["The second strongest line, at 2234 cm⁻¹, is 90% as strong as the strongest, so a small error could make them change places.", "The Born charges, as means over directions and each element's atoms, are 2.00 for Cu, −0.41 for Ni, 0.59 for C and −0.99 for N. A line's dipole needn't follow from the mean Born charges, since their principal values run from 1.45 to 2.29 for Cu, from −1.15 to 0.93 for Ni, from −0.10 to 1.55 for C and from −2.15 to −0.35 for N."]}, "run_times": {"this_property": ["r²SCAN+rVV10 finite-difference Γ-point phonons with their ground state (40 atoms, 50 k-points, spin-polarised): 25 min on 16 vCPUs (AMD EPYC).", "r²SCAN+rVV10 single point with Berry-phase polarisation, 41 runs (40 atoms, 126 k-points, spin-polarised): 52 s to 2.9 min each on 16 vCPUs, summing to 73 min.", "HSE06 single point (40 atoms, 18 k-points, spin-polarised): 76 s on 16 vCPUs (AMD EPYC).", "HSE06 DFPT permittivity and Born charges with their ground state (40 atoms, 18 k-points, further k-points of its own for the field's response, spin-polarised): 17 min on 32 vCPUs (AMD EPYC).", "Together these used 35 vCPU-hours."]}}